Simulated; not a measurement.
{"formula": "CeAg2TeO6", "space_group": "R-3", "property": "electric field gradients and quadrupole couplings", "method": {"name": "r²SCAN", "program": "dft", "known_error": "In our tests on 74 crystals, 83 quadrupole couplings of various elements lay typically 10% from the measured ones, and within 25% four times in five, though small ones can be far off."}, "notes": ["The gradients are for atoms at rest. Vzz is the tensor's principal value of largest size. A coupling is the size of eQVzz/h, for the isotope's tabulated quadrupole moment Q (Stone, IAEA, INDC(NDS)-0833, 2021).", "Spin–orbit coupling is left out, which can move the gradients at and beside Ce and Te. In our tests it moved some heavy elements' by next to nothing, and Bi's in Bi₂Se₃ by over half.", "The remaining notes are on the crystal's structure and ground state.", "r²SCAN puts Cu's and Ag's filled d levels too high, so such a compound's gap is typically 0.8 to 1.5 eV too narrow, and can close.", "With spin–orbit coupling a gap in r²SCAN is usually too narrow, so it needn't be nearer the real one than the gap without."], "structure": {"cell": {"a": 5.677, "c": 14.349}, "sites": [["Ag", "6c", 0, 0, 0.2492], ["Ce", "3a", 0, 0, 0], ["Te", "3b", 0, 0, 0.5], ["O", "18f", 0.0297, 0.4235, 0.2441]], "relaxed_in": "r²SCAN", "starting_structure": "a calculated one from the Alexandria database"}, "values": {"sites": {"Ag": {"Vzz_1e21_V_per_m2": 8.35, "asymmetry": 0.0}, "Ce": {"Vzz_1e21_V_per_m2": -0.24, "asymmetry": 0.0}, "Te": {"Vzz_1e21_V_per_m2": -0.47, "asymmetry": 0.0}, "O": {"Vzz_1e21_V_per_m2": 10.2, "asymmetry": 0.32, "Vzz_axis": "towards a neighbouring Te", "isotope": "17O", "quadrupole_coupling_size_MHz": 6.32, "highest_NQR_line_MHz": 1.86}}}, "ground_state": {"method": "r²SCAN", "program": "dft", "energy_above_hull_meV_per_atom": 2, "magnetic_order": "none"}, "notes_on_the_results": {"notes": ["By Löwdin's projections, O's p orbital along the axis of Vzz holds 1.48 electrons, and the two across it 1.77 each on average. These counts move charge from anions to cations, so they compare only between sites with like neighbours, and to about 0.03 electron. In our tests such counts followed large changes of a gradient, but not always those of about 10%."]}, "run_times": {"this_property": ["r²SCAN single point with electric field gradients (10 atoms, 7×7×7 k-mesh): 30 s on 4 vCPUs (Intel Xeon).", "r²SCAN single point (10 atoms, 7×7×7 k-mesh): 22 s on 4 vCPUs (Intel Xeon).", "Together these used 3.5 vCPU-minutes."]}}